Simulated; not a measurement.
{"series": "Core levels after adsorption of compounds of Co on bare Rh(111)", "what_changes": "the ligands", "about": "These values are gathered from the members' own records, and the series may have further members that aren't given here. A pair of members is compared in the methods that have both. The methods disagree on it if two put it in opposite orders, each by more than any stated margin, and it's otherwise too close to tell if one is within that margin. Signs are counted likewise. A percentage is null where the mean size is within the margin. Agreement between methods doesn't show that they're right.", "quantities": [{"quantity": "Co 2p3/2 binding energy from the Fermi level, in eV", "methods_and_checks": ["Plane-wave PAW DFT in VASP 6.6.1, as the difference of total energies with and without a core hole, corrected on a surface for the hole's periodic images. Each functional takes the same structure, which r²SCAN+rVV10 in our DFT code relaxed, mostly from a learned potential's proposal. Each element's binding energies are tied to one measured line, so the functionals' agreement on their size shows little, and it's their changes between members that test them. The runs have a frozen core, and on our test molecules r²SCAN's 2p shifts of Al, Si, P and S were on average 6 to 7% larger than all-electron PySCF's, by up to 0.6 eV, and some metals' were off by as large a share or more. A small shift whose initial- and final-state parts nearly cancel can be off by a larger one. A member with unlike atoms of an element gives the sort that its note names. Unless the quantity names an element, that atom can be of another element from one member to the next, as the one that binds comes first. Outside metals each face has its own zero, its vacuum level, so a change of binding energy between faces includes that of their potentials, and spectra wouldn't show it as it stands. Members can differ in their site and coverage, and their own records have the known errors."], "members": [{"member": "Co(CO)3(NO)", "note": "2p3/2 of Co in Co(CO)3(NO), bonded to N and 3 C; its sort is unchecked against measurements", "r²SCAN": 779.08, "RPBE": 779.11, "PBEsol": 779.13}, {"member": "CoCp(CO)2", "note": "2p3/2 of Co in CoCp(CO)2, bonded to 7 C, and to Rh of the surface; its sort is unchecked against measurements", "r²SCAN": 778.73, "RPBE": 778.77, "PBEsol": 778.81}, {"member": "CoCp2", "note": "2p3/2 of Co in CoCp2, bonded to H and 4 C, and to 3 Rh of the surface; its own record has a doubt; its sort is unchecked against measurements", "r²SCAN": 778.02, "RPBE": 777.7, "PBEsol": 777.7}], "agreement": {"margin": 0.1, "all methods": {"on_each_member's_sign": {"agree": 3, "disagree": 0}, "on_each_pair's_order": {"agree": 3, "disagree": 0}}, "RPBE against r²SCAN": {"on_each_member's_sign": {"agree": 3, "disagree": 0}, "on_each_pair's_order": {"agree": 3, "disagree": 0}, "mean_difference": -0.0833, "mean_absolute_difference_as_percent_of_the_mean_size": 0.0, "mean_absolute_difference_in_changes_between_members_as_percent_of_their_mean_size": 34.0}, "PBEsol against r²SCAN": {"on_each_member's_sign": {"agree": 3, "disagree": 0}, "on_each_pair's_order": {"agree": 3, "disagree": 0}, "mean_difference": -0.0633, "mean_absolute_difference_as_percent_of_the_mean_size": 0.0, "mean_absolute_difference_in_changes_between_members_as_percent_of_their_mean_size": 37.7}}}, {"quantity": "shift of the named atom's line from the free molecule's, in eV", "methods_and_checks": ["Plane-wave PAW DFT in VASP 6.6.1, as the difference of total energies with and without a core hole, corrected on a surface for the hole's periodic images. Each functional takes the same structure, which r²SCAN+rVV10 in our DFT code relaxed, mostly from a learned potential's proposal. Each element's binding energies are tied to one measured line, so the functionals' agreement on their size shows little, and it's their changes between members that test them. The runs have a frozen core, and on our test molecules r²SCAN's 2p shifts of Al, Si, P and S were on average 6 to 7% larger than all-electron PySCF's, by up to 0.6 eV, and some metals' were off by as large a share or more. A small shift whose initial- and final-state parts nearly cancel can be off by a larger one. A member with unlike atoms of an element gives the sort that its note names. Unless the quantity names an element, that atom can be of another element from one member to the next, as the one that binds comes first. Outside metals each face has its own zero, its vacuum level, so a change of binding energy between faces includes that of their potentials, and spectra wouldn't show it as it stands. Members can differ in their site and coverage, and their own records have the known errors."], "members": [{"member": "Co(CO)3(NO)", "note": "2p3/2 of Co in Co(CO)3(NO), bonded to N and 3 C; counted from free Co(CO)3(NO)'s Co bonded to N and 3 C; its sort is unchecked against measurements", "r²SCAN": -3.55, "RPBE": -3.49, "PBEsol": -3.27}, {"member": "CoCp(CO)2", "note": "2p3/2 of Co in CoCp(CO)2, bonded to 7 C, and to Rh of the surface; counted from free CoCp(CO)2's Co bonded to 7 C; its sort is unchecked against measurements", "r²SCAN": -2.61, "RPBE": -2.59, "PBEsol": -2.33}], "agreement": {"margin": 0.1, "all methods": {"on_each_member's_sign": {"agree": 2, "disagree": 0}, "on_each_pair's_order": {"agree": 1, "disagree": 0}}, "RPBE against r²SCAN": {"on_each_member's_sign": {"agree": 2, "disagree": 0}, "on_each_pair's_order": {"agree": 1, "disagree": 0}, "mean_difference": 0.04, "mean_absolute_difference_as_percent_of_the_mean_size": 1.3, "mean_absolute_difference_in_changes_between_members_as_percent_of_their_mean_size": 4.3}, "PBEsol against r²SCAN": {"on_each_member's_sign": {"agree": 2, "disagree": 0}, "on_each_pair's_order": {"agree": 1, "disagree": 0}, "mean_difference": 0.28, "mean_absolute_difference_as_percent_of_the_mean_size": 9.1, "mean_absolute_difference_in_changes_between_members_as_percent_of_their_mean_size": 0.0}}}, {"quantity": "C 1s binding energy from the Fermi level, in eV", "methods_and_checks": ["Plane-wave PAW DFT in VASP 6.6.1, as the difference of total energies with and without a core hole, corrected on a surface for the hole's periodic images. Each functional takes the same structure, which r²SCAN+rVV10 in our DFT code relaxed, mostly from a learned potential's proposal. Each element's binding energies are tied to one measured line, so the functionals' agreement on their size shows little, and it's their changes between members that test them. The runs have a frozen core, and on our test molecules r²SCAN's 2p shifts of Al, Si, P and S were on average 6 to 7% larger than all-electron PySCF's, by up to 0.6 eV, and some metals' were off by as large a share or more. A small shift whose initial- and final-state parts nearly cancel can be off by a larger one. A member with unlike atoms of an element gives the sort that its note names. Unless the quantity names an element, that atom can be of another element from one member to the next, as the one that binds comes first. Outside metals each face has its own zero, its vacuum level, so a change of binding energy between faces includes that of their potentials, and spectra wouldn't show it as it stands. Members can differ in their site and coverage, and their own records have the known errors."], "members": [{"member": "Co(CO)3(NO)", "note": "1s of C in Co(CO)3(NO), bonded to O and Co, and to Rh of the surface; its sort is unchecked against measurements", "r²SCAN": 285.79, "RPBE": 285.68, "PBEsol": 285.88}, {"member": "CoCp(CO)2", "note": "1s of C in CoCp(CO)2, bonded to O and Co, and to Rh of the surface; its sort is unchecked against measurements", "r²SCAN": 285.61, "RPBE": 285.53, "PBEsol": 285.73}, {"member": "CoCp2", "note": "1s of C in CoCp2, bonded to H and 2 C, and to Rh of the surface; its own record has a doubt; its sort is unchecked against measurements", "r²SCAN": 284.22, "RPBE": 284.23, "PBEsol": 284.31}], "agreement": {"margin": 0.1, "all methods": {"on_each_member's_sign": {"agree": 3, "disagree": 0}, "on_each_pair's_order": {"agree": 3, "disagree": 0}}, "RPBE against r²SCAN": {"on_each_member's_sign": {"agree": 3, "disagree": 0}, "on_each_pair's_order": {"agree": 3, "disagree": 0}, "mean_difference": -0.06, "mean_absolute_difference_as_percent_of_the_mean_size": 0.0, "mean_absolute_difference_in_changes_between_members_as_percent_of_their_mean_size": 7.6}, "PBEsol against r²SCAN": {"on_each_member's_sign": {"agree": 3, "disagree": 0}, "on_each_pair's_order": {"agree": 3, "disagree": 0}, "mean_difference": 0.1, "mean_absolute_difference_as_percent_of_the_mean_size": 0.0, "mean_absolute_difference_in_changes_between_members_as_percent_of_their_mean_size": 1.9}}}, {"quantity": "O 1s binding energy from the Fermi level, in eV", "methods_and_checks": ["Plane-wave PAW DFT in VASP 6.6.1, as the difference of total energies with and without a core hole, corrected on a surface for the hole's periodic images. Each functional takes the same structure, which r²SCAN+rVV10 in our DFT code relaxed, mostly from a learned potential's proposal. Each element's binding energies are tied to one measured line, so the functionals' agreement on their size shows little, and it's their changes between members that test them. The runs have a frozen core, and on our test molecules r²SCAN's 2p shifts of Al, Si, P and S were on average 6 to 7% larger than all-electron PySCF's, by up to 0.6 eV, and some metals' were off by as large a share or more. A small shift whose initial- and final-state parts nearly cancel can be off by a larger one. A member with unlike atoms of an element gives the sort that its note names. Unless the quantity names an element, that atom can be of another element from one member to the next, as the one that binds comes first. Outside metals each face has its own zero, its vacuum level, so a change of binding energy between faces includes that of their potentials, and spectra wouldn't show it as it stands. Members can differ in their site and coverage, and their own records have the known errors."], "members": [{"member": "Co(CO)3(NO)", "note": "1s of O in Co(CO)3(NO), bonded to N; its own record has a doubt; its sort is unchecked against measurements", "r²SCAN": 532.7, "RPBE": 532.72, "PBEsol": 532.83}, {"member": "CoCp(CO)2", "note": "1s of O in CoCp(CO)2, bonded to C; its sort is unchecked against measurements", "r²SCAN": 531.14, "RPBE": 531.1, "PBEsol": 531.18}], "agreement": {"margin": 0.1, "all methods": {"on_each_member's_sign": {"agree": 2, "disagree": 0}, "on_each_pair's_order": {"agree": 1, "disagree": 0}}, "RPBE against r²SCAN": {"on_each_member's_sign": {"agree": 2, "disagree": 0}, "on_each_pair's_order": {"agree": 1, "disagree": 0}, "mean_difference": -0.01, "mean_absolute_difference_as_percent_of_the_mean_size": 0.0, "mean_absolute_difference_in_changes_between_members_as_percent_of_their_mean_size": 3.8}, "PBEsol against r²SCAN": {"on_each_member's_sign": {"agree": 2, "disagree": 0}, "on_each_pair's_order": {"agree": 1, "disagree": 0}, "mean_difference": 0.085, "mean_absolute_difference_as_percent_of_the_mean_size": 0.0, "mean_absolute_difference_in_changes_between_members_as_percent_of_their_mean_size": 5.8}}}, {"quantity": "shift from the substrate's own line, of a surface atom that the species has changed, in eV", "methods_and_checks": ["Plane-wave PAW DFT in VASP 6.6.1, as the difference of total energies with and without a core hole, corrected on a surface for the hole's periodic images. Each functional takes the same structure, which r²SCAN+rVV10 in our DFT code relaxed, mostly from a learned potential's proposal. Each element's binding energies are tied to one measured line, so the functionals' agreement on their size shows little, and it's their changes between members that test them. The runs have a frozen core, and on our test molecules r²SCAN's 2p shifts of Al, Si, P and S were on average 6 to 7% larger than all-electron PySCF's, by up to 0.6 eV, and some metals' were off by as large a share or more. A small shift whose initial- and final-state parts nearly cancel can be off by a larger one. A member with unlike atoms of an element gives the sort that its note names. Unless the quantity names an element, that atom can be of another element from one member to the next, as the one that binds comes first. Outside metals each face has its own zero, its vacuum level, so a change of binding energy between faces includes that of their potentials, and spectra wouldn't show it as it stands. Members can differ in their site and coverage, and their own records have the known errors."], "members": [{"member": "Co(CO)3(NO)", "note": "3d5/2 of surface Rh bonded to 9 Rh, and to C of the species; its sort is unchecked against measurements", "r²SCAN": 0.24, "RPBE": 0.19, "PBEsol": 0.16}, {"member": "CoCp(CO)2", "note": "3d5/2 of surface Rh bonded to 9 Rh, and to C of the species; its sort is unchecked against measurements", "r²SCAN": 0.12, "RPBE": 0.08, "PBEsol": 0.06}, {"member": "CoCp2", "note": "3d5/2 of surface Rh bonded to 9 Rh, and to C of the species; its own record has a doubt; its sort is unchecked against measurements", "r²SCAN": -0.19, "RPBE": -0.2, "PBEsol": -0.22}], "agreement": {"margin": 0.1, "all methods": {"on_each_member's_sign": {"agree": 2, "disagree": 0, "too_close_to_tell": 1}, "on_each_pair's_order": {"agree": 2, "disagree": 0, "too_close_to_tell": 1}}, "RPBE against r²SCAN": {"on_each_member's_sign": {"agree": 2, "disagree": 0, "too_close_to_tell": 1}, "on_each_pair's_order": {"agree": 3, "disagree": 0}, "mean_difference": -0.0333, "mean_absolute_difference_as_percent_of_the_mean_size": 18.2, "mean_absolute_difference_in_changes_between_members_as_percent_of_their_mean_size": 9.3}, "PBEsol against r²SCAN": {"on_each_member's_sign": {"agree": 2, "disagree": 0, "too_close_to_tell": 1}, "on_each_pair's_order": {"agree": 2, "disagree": 0, "too_close_to_tell": 1}, "mean_difference": -0.0567, "mean_absolute_difference_as_percent_of_the_mean_size": 30.9, "mean_absolute_difference_in_changes_between_members_as_percent_of_their_mean_size": 11.6}}}]}